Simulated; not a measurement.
{"formula": "Nb3Ru", "space_group": "P4/mmm", "property": "optical response and colour of a metal", "method": {"name": "r²SCAN", "program": "dft", "known_error": "In our tests on 21 metals, its reflectance near 633 nm missed the measured one by 4 percentage points in the median, but by 19 to 28 in copper, TiN and AuAl₂, and in an earlier test by 38 in VN."}, "notes": ["The spectrum is that of independent particles, without local fields or spin–orbit coupling. The free electrons' damping isn't calculated, but taken as 0.1 eV. The transitions between bands are smeared by 0.1 eV, and their lifetimes, which would smooth peaks and dips, are left out.", "A reflectance is a flat surface's at normal incidence, and the colour is that of its mirror reflection in daylight. They and ε are means over polarisations. The film is free-standing and has that mean ε, and the sunlight is AM1.5G. The sphere is far smaller than the wavelength, and a value for a range is a mean over photon energy.", "The lowest plasmon is taken as the first energy at which ε₁ rises through zero with an ε₂ under 2, or under 5 if that zero is sharp. The strongest peak of energy loss can lie far higher. Over 8 eV ε₁ often grazes zero, so the plasmon can be many eV wide, and another zero could have counted. Its energy hasn't been tested against measurement."], "values": {"unscreened_plasma_energy_of_free_electrons_eV": 6.03, "least_unscreened_plasma_energy_over_polarisations_eV": 5.77, "polarisation_of_plasmon_and_onset": "none, as they are those of the mean ε", "lowest_plasmon_eV": 10.79, "interband_onset_eV": null, "reflectance_percent": {"450 nm": 62, "550 nm": 71, "633 nm": 70, "650 nm": 70}, "permittivity_at_633_nm": {"ε1": -11, "ε2": 45}, "interband_ε2": {"0.5 eV": 76, "0.75 eV": 67, "1 eV": 50, "1.25 eV": 45, "1.5 eV": 52, "2 eV": 43, "3 eV": 17, "5 eV": 15}, "plasmonic_quality_−ε1/ε2_at_633_nm": 0.25, "colour_CIELAB": {"L*": 87, "a*": -2, "b*": 6, "C*": 6}, "sunlight_absorbed_by_an_opaque_piece_percent": 31, "daylight_through_a_10_nm_film_percent": 11, "width_of_hyperbolic_range_eV": 0.0, "absorption_of_a_small_sphere_in_water_um2_per_um3": {"400 to 700 nm": 10, "700 to 1350 nm": 2.8}, "mean_interband_ε2_from_800_to_2500_nm": 56}, "structure": {"cell": {"a": 4.558, "c": 3.216}, "sites": [["Nb", "1a", 0, 0, 0], ["Nb", "2e", 0, 0.5, 0.5], ["Ru", "1c", 0.5, 0.5, 0]], "relaxed_in": "r²SCAN", "starting_structure": "a calculated one from the Open Quantum Materials Database"}, "ground_state": {"method": "r²SCAN", "program": "dft", "energy_above_hull_meV_per_atom": 0, "magnetic_order": "none"}, "notes_on_the_results": {"notes": ["The free electrons' plasma energy is 6.03 eV (6.2 across c and 5.8 along c). The mean ε₁ first rises through zero at 1.20 eV, but with an ε₂ of 45 that is too damped to count as a plasmon. The lowest zero that is sharp, or has little loss, is the plasmon at 10.79 eV.", "Up to 8 eV, the mean ε₂ of the transitions between bands has a local peak of 52 at 1.6 eV. It is already over 1 at 0.3 eV, the lowest energy that is looked at, so no onset is given. A clear window, in which it stays under 1 just above the plasmon, is looked for only where the plasmon lies under 5 eV.", "The absorption of a small sphere of it in water has no strong, clear peak between 0.5 and 5 eV, but rises to 31 μm² per μm³ by 5 eV. The sphere's plasmon needs ε₁ near −3.5 and a small ε₂.", "From 3.28 eV to 3.88 eV, ε₁ is negative for one polarisation and positive for another, and that is the widest of several such stretches. But to count as hyperbolic it has to be larger in size than ε₂ in both, and no such range is 0.05 eV wide. Within that stretch it comes nearest at 3.52 eV, where ε is 2.1 + 17i across c and −6.8 + 16i along c."]}, "run_times": {"this_property": ["r²SCAN single point with independent-particle optics (4 atoms, 882 k-points, 41 empty bands): 5.1 min on 4 vCPUs (AMD EPYC)."]}}